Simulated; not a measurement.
{"formula": "Mg2InTaO6", "space_group": "R3", "property": "infrared spectrum", "method": {"name": "r²SCAN, from the harmonic vibrations at Γ and the Born charges", "program": "dft", "known_error": "In our tests of r²SCAN on 200 measured infrared and Raman lines of 41 crystals, half of the frequencies were within 1.6% and nine in ten within 7%, soft ones worst, but no intensity was compared with a measurement."}, "notes": ["By symmetry, the optical modes are 9A + 9E, seen in both Raman and infrared spectra.", "Only a few kinds of bond are examined in naming a mode's motion, so it may also stretch others.", "The lines are at their harmonic, transverse frequencies. Stability away from Γ wasn't calculated. Intensities are areas, averaged over directions and for a mole of the formula as it's written. A relative one has the largest as 100. Brackets give the direction of the field that is absorbed. Only the main shares of the kinetic energy are given.", "The values leave out spin–orbit coupling.", "The remaining notes are on the crystal's structure and ground state.", "In a wide-gap oxide of Ti, V, Nb, Ta, Mo or W, the gap in r²SCAN is typically 0 to 15% below the measured edge of absorption, by our tests."], "values": {"infrared_active_lines": 18, "strongest_line_cm-1": 466, "its_intensity_km_per_mol": 1784, "total_intensity_km_per_mol": 8948, "highest_polar_longitudinal_frequency_cm-1": 781, "lines": [{"frequency_cm-1": 161, "symmetry": "A (∥ c)", "relative_intensity": 4, "raman_active": true, "kinetic_energy": "In 57%, Ta 23%"}, {"frequency_cm-1": 186, "symmetry": "E (⊥ c)", "relative_intensity": 7, "raman_active": true, "kinetic_energy": "In 55%, Ta 34%"}, {"frequency_cm-1": 219, "symmetry": "A (∥ c)", "relative_intensity": 36, "raman_active": true, "kinetic_energy": "O 39%, Mg 34%, Ta 18%"}, {"frequency_cm-1": 248, "symmetry": "E (⊥ c)", "relative_intensity": 54, "raman_active": true, "kinetic_energy": "O 64%, Mg 22%"}, {"frequency_cm-1": 280, "symmetry": "E (⊥ c)", "relative_intensity": 3, "raman_active": true, "kinetic_energy": "O 85%"}, {"frequency_cm-1": 294, "symmetry": "E (⊥ c)", "relative_intensity": 0, "raman_active": true, "kinetic_energy": "O 46%, Mg 39%"}, {"frequency_cm-1": 308, "symmetry": "A (∥ c)", "relative_intensity": 54, "raman_active": true, "kinetic_energy": "Mg 61%, O 37%", "motion": "stretches Mg–O"}, {"frequency_cm-1": 349, "symmetry": "A (∥ c)", "relative_intensity": 0, "raman_active": true, "kinetic_energy": "Mg 66%, O 17%", "motion": "stretches Mg–O"}, {"frequency_cm-1": 357, "symmetry": "E (⊥ c)", "relative_intensity": 50, "raman_active": true, "kinetic_energy": "Mg 61%, O 33%", "motion": "stretches Mg–O"}, {"frequency_cm-1": 395, "symmetry": "A (∥ c)", "relative_intensity": 3, "raman_active": true, "kinetic_energy": "O 95%"}, {"frequency_cm-1": 415, "symmetry": "E (⊥ c)", "relative_intensity": 62, "raman_active": true, "kinetic_energy": "O 63%, Mg 36%", "motion": "stretches Mg–O"}, {"frequency_cm-1": 432, "symmetry": "A (∥ c)", "relative_intensity": 4, "raman_active": true, "kinetic_energy": "O 93%", "motion": "stretches Mg–O"}, {"frequency_cm-1": 466, "symmetry": "E (⊥ c)", "relative_intensity": 100, "raman_active": true, "kinetic_energy": "O 87%", "motion": "stretches Mg–O and Ta–O"}, {"frequency_cm-1": 533, "symmetry": "A (∥ c)", "relative_intensity": 22, "raman_active": true, "kinetic_energy": "O 93%", "motion": "stretches Mg–O"}, {"frequency_cm-1": 566, "symmetry": "E (⊥ c)", "relative_intensity": 27, "raman_active": true, "kinetic_energy": "O 96%", "motion": "stretches Ta–O"}, {"frequency_cm-1": 573, "symmetry": "A (∥ c)", "relative_intensity": 39, "raman_active": true, "kinetic_energy": "O 98%", "motion": "stretches Ta–O"}, {"frequency_cm-1": 617, "symmetry": "E (⊥ c)", "relative_intensity": 38, "raman_active": true, "kinetic_energy": "O 97%", "motion": "stretches Ta–O and Mg–O"}, {"frequency_cm-1": 772, "symmetry": "A (∥ c)", "relative_intensity": 1, "raman_active": true, "kinetic_energy": "O 100%", "motion": "stretches Ta–O"}]}, "structure": {"cell": {"a": 5.241, "c": 14.131}, "sites": [["Mg", "3a", 0, 0, 0], ["Mg", "3a", 0, 0, 0.5003], ["In", "3a", 0, 0, 0.2135], ["Ta", "3a", 0, 0, 0.7071], ["O", "9b", 0.009, 0.7143, 0.6087], ["O", "9b", 0.0275, 0.3421, 0.7699]], "relaxed_in": "r²SCAN", "starting_structure": "a calculated one, made by putting other elements into a structure from the Materials Project or the Crystallography Open Database and relaxing it with the learned potential PET-OMat"}, "ground_state": {"method": "r²SCAN", "program": "dft", "energy_above_hull_meV_per_atom": 21, "magnetic_order": "none"}, "notes_on_the_results": {"notes": ["The Born charges, as means over directions and each element's atoms, are 2.09 for Mg, 3.67 for In, 6.11 for Ta and −2.33 for O. A line's dipole needn't follow from the mean Born charges, since their principal values run from 1.63 to 2.35 for Mg and from −3.87 to −1.50 for O."]}, "run_times": {"this_property": ["r²SCAN DFPT Γ-point phonons, permittivity and Born charges with their ground state (10 atoms, 98 k-points, further k-points of its own for the field's response): 17 s on 16 vCPUs (Intel Xeon)."]}}